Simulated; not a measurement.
{"formula": "NaFeCl5", "space_group": "C2/c", "property": "refractive index and optical absorption", "method": {"name": "r²SCAN+U+rVV10 by independent particles, moved to HSE06's gap, without excitons, local fields, phonons or spin–orbit coupling", "program": "dft", "known_error": "We have no test on magnets, and in our tests on 54 other crystals with direct gaps over 1.2 eV, it missed the refractive index measured below the gap by 3% on average."}, "notes": ["HSE06 can hold up moments and open a false gap in a compound that is really a metal, as many with one d electron or a mixed valence are.", "The onsets share the error of HSE06's gap. In our tests on 44 magnetic insulators of 3d metals, HSE06 missed the measured gap, mostly an edge of absorption, by 0.7 eV on average, and was usually too wide.", "The remaining notes are on the crystal's structure and ground state.", "In our tests on five chlorides and bromides, the gap in r²SCAN with a U was up to 1.5 eV too narrow.", "r²SCAN+U+rVV10 can choose the wrong magnetic order, or give one to a crystal that really has none."], "caution": "Some of these results are doubtful; see the notes after them.", "structure": {"cell": {"a": 7.442, "b": 10.237, "c": 9.046, "beta": 108.98}, "sites": [["Na", "4e", 0, 0.3774, 0.25], ["Fe", "4a", 0, 0, 0], ["Cl", "4e", 0, 0.1011, 0.25], ["Cl", "8f", 0.1191, 0.1881, 0.6185], ["Cl", "8f", 0.1999, 0.426, 0.9568]], "relaxed_in": "r²SCAN+U+rVV10 (U = 2.5 eV on Fe)", "starting_structure": "a calculated one from the Alexandria database"}, "values": {"refractive_index_at_long_wavelengths": 2.61, "electronic_permittivity": 6.79, "refractive_index_at_589_nm": 1.85, "refractive_index_at_589_nm_by_polarisation": {"nearly perpendicular to the bc plane": 1.49, "along b": 2.01, "at 3° from c": 2.18}, "birefringence_at_long_wavelengths": 0.768, "birefringence_at_589_nm": 0.687, "abbe_number": null, "onset_of_direct_absorption_at_1_per_μm_eV": 1.16, "onset_above_band_gap_eV": 0.06, "onset_of_direct_absorption_at_10_per_μm_eV": 1.27, "direct_absorption_at_589_nm_per_μm": 14, "efficiency_of_an_ideal_solar_cell_0.5_μm_thick_by_direct_absorption_percent": 31.4}, "ground_state": {"method": "r²SCAN+U+rVV10", "program": "dft", "energy_above_hull_meV_per_atom": 125, "magnetic_order": "antiferromagnetic"}, "notes_on_the_results": {"notes": ["Every transition is moved up by 0.72 eV, which makes the least direct gap 1.09 eV, as in HSE06. That is also its band gap.", "The transition across r²SCAN+U+rVV10's least direct gap is forbidden or nearly so: its Kane energy 2|p|²/m is under 0.01 eV. The first transition at that point whose mean Kane energy is 1 eV or more lies 2.46 eV higher.", "Some polarisation reaches 1 per μm at 1.14 eV, and at 1.25 eV all of them do, a spread of 0.11 eV. The first polarisation lies along b and the last at 3° from c, 90° apart.", "Up to 8 eV, the mean ε₂, smoothed by 0.1 eV, has peaks of 9.9 at 1.4 eV, 6.2 at 3.7 eV, 1.5 at 5.2 eV and 1.9 at 6.0 eV.", "Light of 589 nm lies above the direct gap, so the index there is the real part of a complex one, which we haven't tested and which can change fast with the wavelength. The mean index rises by 0.2653 from 656 to 486 nm, for an Abbe number of 3.2, which doesn't count, since the crystal absorbs at or near those wavelengths.", "Sunlight (AM1.5G) offers 44.3 mA/cm² above the band gap of 1.09 eV, of which a film 500 nm thick on a mirror, with no reflection at its front, absorbs 42.6. With only the radiative loss of a perfect absorber with that gap, a film's efficiency would be 31.4%. That is as uncertain as the absorption near the edge.", "The shift exceeds the gap that it corrects, so the strength of the absorption near the edge is uncertain. Where that absorption is strong, the index is uncertain too, even at long wavelengths. In a magnet one shift for all transitions is crude, and those within an ion's own shell, which colour many such crystals, are missing."]}, "run_times": {"this_property": ["HSE06 single point with band energies (28 atoms, 12 k-points, bands at 8 k-points, spin-polarised): 1.8 min on 32 vCPUs (Intel Xeon).", "r²SCAN+U+rVV10 single point with independent-particle optics (28 atoms, 60 k-points, 261 bands, k·p interpolation between the k-points, spin-polarised): 3.0 min on 16 vCPUs (Intel Xeon).", "r²SCAN+U+rVV10 single point with independent-particle optics (28 atoms, 60 k-points, 1 k-point for the optics, 55 empty bands, spin-polarised): 2.1 min on 16 vCPUs (Intel Xeon).", "Together these used 2.3 vCPU-hours."]}}